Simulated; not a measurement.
{"formula": "Na2CdGe2Se6", "space_group": "Cc", "property": "relaxed structure and ground state", "method": {"name": "BEEF-vdW", "program": "VASP 6.6.1", "in_general": "The crystal is relaxed with density functional theory in VASP, a plane-wave PAW code, using BEEF-vdW, a nonlocal van der Waals functional that was trained on molecules, solids and surfaces, with spin. DFT starts from a learned potential's guess (PET-MAD or PET-OMat) where that lies near the starting structure, and from the starting structure too where the guess goes far. A few collinear magnetic orders are tried wherever a moment survives, and the relaxation keeps the starting symmetry unless such an order lowers it. All this is at 0 K, for perfectly ordered crystals, without zero-point energy, spin–orbit coupling or a Hubbard U. VASP gives the energies, forces and stresses, and our own optimiser moves the atoms and the cell, with the stress corrected for the finite cutoff."}, "structure": {"cell": {"a": 7.76, "b": 13.494, "c": 12.456, "beta": 98.4}, "sites": [["Na", "4a", 0, 0.0078, 0], ["Na", "4a", 0.1043, 0.298, 0.6407], ["Cd", "4a", 0.1639, 0.2516, 0.2944], ["Ge", "4a", 0.0394, 0.3597, 0.0152], ["Ge", "4a", 0.3539, 0.0214, 0.7653], ["Se", "4a", 0.0855, 0.0577, 0.2762], ["Se", "4a", 0.1178, 0.4307, 0.8486], ["Se", "4a", 0.3058, 0.3444, 0.1339], ["Se", "4a", 0.3408, 0.1867, 0.8203], ["Se", "4a", 0.3625, 0.285, 0.4887], ["Se", "4a", 0.387, 0.0051, 0.0748]], "relaxed_in": "BEEF-vdW", "starting_structure": "a measured one from the Crystallography Open Database", "before_relaxation": {"space_group": "Cc", "cell": {"a": 7.589, "b": 13.182, "c": 12.069, "beta": 98.83}, "sites": [["Na", "4a", 0, 0.0066, 0], ["Na", "4a", 0.1046, 0.2986, 0.6273], ["Cd", "4a", 0.1699, 0.2499, 0.2908], ["Ge", "4a", 0.0473, 0.3611, 0.0121], ["Ge", "4a", 0.3636, 0.0231, 0.764], ["Se", "4a", 0.0953, 0.0565, 0.2735], ["Se", "4a", 0.1267, 0.4323, 0.845], ["Se", "4a", 0.3107, 0.345, 0.1345], ["Se", "4a", 0.35, 0.1882, 0.82], ["Se", "4a", 0.3757, 0.2842, 0.4832], ["Se", "4a", 0.3901, 0.0022, 0.0713]]}}, "values": {"volume_Å3_per_atom": 29.32, "density_g_per_cm3": 4.0, "formation_energy_eV_per_atom": -0.618, "band_gap_eV": 1.36, "least_direct_gap_eV": 1.36, "magnetic_order": "none"}, "measured": ["Measured at an unlisted temperature: a = 7.589 Å, b = 13.182 Å, c = 12.069 Å and β = 98.83° (Li et al., Dalton Transactions, 2017; COD 7041836). The relaxed volume is 8.2% larger. In the measured cell, the relaxed fractional coordinates put every atom within 0.13 Å of its measured place."], "notes_on_the_results": {"notes": ["Relaxed Na₂CdGe₂Se₆: space group Cc, 22 atoms in the primitive cell, 29.32 Å³ per atom, 4.00 g/cm³", "Neighbours: Na1 has 6 Se at 2.99 to 3.47 Å. Na2 has 5 Se at 2.96 to 3.19 Å. Cd has 4 Se (1 at 2.69, 2 at 2.71 and 1 at 2.72 Å) [CdSe₄ tetrahedron, angles 96 to 120°]. Ge1 and Ge2 have 4 Se at 2.34 to 2.48 Å [GeSe₄ tetrahedron, angles 98 to 117°]. Se1 has 1 Ge at 2.36 Å, 1 Cd at 2.69 Å (Ge–Se–Cd 105°) and 2 Na at 3.09 and 3.47 Å. Se2 and Se6 have 2 Ge at 2.44 to 2.48 Å (105 to 107° apart) and 2 Na at 3.01 to 3.43 Å. Se3 and Se5 have 1 Ge at 2.37 to 2.38 Å, 1 Cd at 2.71 to 2.72 Å and 2 Na at 2.96 to 3.26 Å. Se4 has 1 Ge at 2.34 Å, 1 Cd at 2.71 Å (Ge–Se–Cd 100°) and 1 Na at 3.07 Å. The shortest Cd–Ge distance is 3.76 Å, Ge–Ge 3.90 Å and Na–Ge 4.00 Å.", "Formation energy: −0.618 eV per atom, from bcc Na (space group Im-3m), hcp Cd (space group P6_3/mmc), Ge (space group Fd-3m) and trigonal Se (space group P3_121).", "Magnetism: no moments survive from a start with parallel spins.", "Band gap (BEEF-vdW): 1.36 eV, direct, at Γ."]}, "run_times": {"this_calculation": ["The learned potential PET-MAD, first guess at the structure, which DFT may not use (22 atoms): 14 s on 4 vCPUs (AMD EPYC).", "VASP, BEEF-vdW single point, 2 runs (22 atoms): 75 s (12 k-points, spin-polarised, light settings) and 2.8 min (40 k-points) on 32 vCPUs.", "The learned potential PET-OMat, finite-difference Hessian to precondition DFT's relaxation (22 atoms): 14 s on 4 vCPUs (AMD EPYC).", "VASP, BEEF-vdW relaxation (22 atoms, 12 k-points, 3 steps): 3.0 min on 32 vCPUs (AMD EPYC).", "VASP, BEEF-vdW single point with band energies (22 atoms, 18 k-points, bands at 67 k-points): 8.0 min on 32 vCPUs (AMD EPYC).", "Together these used 8.0 vCPU-hours."]}}